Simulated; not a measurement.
{"formula": "ZnNiTiO(PO4)2", "space_group": "Pnma", "property": "orbital make-up of the electronic states", "method": {"name": "r²SCAN+U (U = 2.4 eV on Ni and 1.4 eV on Ti), with Löwdin's projections of the states", "program": "our DFT code", "known_error": "In our tests on eleven compounds of Cr to Ni, VASP's U, which acts on other orbitals than our DFT code's, gave the d states 1 to 9 points more of the valence edge, in one made the lowest empty state another band's, and moved the d states' centre up by up to 0.4 eV and the anion's p down by up to 0.6 in the five where those were compared, while another choice of orbitals often changes a share by 10 to 60% of itself."}, "notes": ["Our DFT code projects the states on free atoms' orbitals, made orthogonal by Löwdin's method, and our own script averages over energy, so counts and shares are approximate.", "A shell's centre is the mean energy of the middle 80% of its filled states, over all its element's atoms, and its marks are the means around their 10% and 90% points. Its count includes its share of the bonds, so a formally empty shell has one too.", "What a shell has below the lowest energy that is counted, as in the 2s bands of N, O and F, is left out, so its count can be short.", "In our tests against measurement (in arXiv:1505.05245 and arXiv:2007.11150), r²SCAN put the d states of Zn and Cd 1.6 to 3.2 eV too high.", "Energies are from the valence-band top, and states are counted down to −12 eV, or −17 for Zn 3d. A shell may have gaps between its marks, so its centre is a mean and needn't be a level. Weight in a distant band can pull a mark far out, and the centre too.", "The U lowers the filled states of the shell that it acts on and raises the empty ones, so these figures depend on its size.", "The shares of the highest filled and the lowest empty state are means over any states that are degenerate with them. Those within 0.3 eV can differ, since a flatter band nearby can outweigh that state.", "The rest of the states lies in shells that aren't named, such as most elements' outer s, or in no orbital, as between the atoms. Most metals' empty p shells aren't projected on, so their neighbours' counts and shares take in part of that weight.", "The remaining notes are on the crystal's structure and ground state.", "In our tests on oxides of divalent Mn or Ni, the gap in r²SCAN with a U was mostly too narrow, by up to 1.8 eV.", "r²SCAN+U can choose the wrong magnetic order, or give one to a crystal that really has none."], "caution": "The crystal's structure or ground state is in some doubt; see the notes after the results.", "values": {"filled_shells": {"Zn 3d": {"electrons_per_atom": 10.0, "centre_eV": -5.09, "lower_mark_eV": -6.1, "upper_mark_eV": -3.7}, "Ni 3d": {"electrons_per_atom": 8.2, "centre_eV": -2.14, "lower_mark_eV": -4.9, "upper_mark_eV": -0.5}, "Ti 3d": {"electrons_per_atom": 1.9, "centre_eV": -3.56, "lower_mark_eV": -6.7, "upper_mark_eV": -1.0}, "P 3p": {"electrons_per_atom": 1.0, "centre_eV": -5.57, "lower_mark_eV": -6.7, "upper_mark_eV": -2.8}, "O 2p": {"electrons_per_atom": 5.0, "centre_eV": -3.22, "lower_mark_eV": -6.7, "upper_mark_eV": -0.8}}, "shares_within_0.3_eV_of_the_valence_band_top_percent": {"O 2p": 64, "Ni 3d": 29, "Ti 3d": 4, "the rest": 2}, "shares_within_0.3_eV_of_the_conduction_band_bottom_percent": {"Ti 3d": 75, "O 2p": 9, "Ni 3d": 8, "P 3p": 2, "the rest": 6}, "shares_of_the_highest_filled_state_percent": {"O 2p": 60, "Ni 3d": 28, "Ti 3d": 10, "the rest": 2}, "shares_of_the_lowest_empty_state_percent": {"Ti 3d": 72, "Ni 3d": 11, "O 2p": 6, "P 3p": 2, "the rest": 9}, "other_spins_edge_below_the_valence_band_top_eV": 0.09, "other_spins_edge_above_the_conduction_band_bottom_eV": 0.01, "top_and_bottom_have_opposite_spins": true}, "structure": {"cell": {"a": 14.122, "b": 6.168, "c": 7.504}, "sites": [["Zn", "4c", 0.2094, 0.25, 0.1738], ["Ni", "4a", 0, 0, 0], ["Ti", "4c", 0.112, 0.25, 0.6604], ["P", "4c", 0.3023, 0.25, 0.5924], ["P", "4c", 0.4315, 0.25, 0.1443], ["O", "4c", 0.0092, 0.25, 0.4943], ["O", "4c", 0.046, 0.25, 0.8529], ["O", "4c", 0.2329, 0.25, 0.432], ["O", "4c", 0.2392, 0.25, 0.7603], ["O", "4c", 0.4768, 0.25, 0.3292], ["O", "8d", 0.1367, 0.5583, 0.6227], ["O", "8d", 0.1401, 0.535, 0.0974]], "relaxed_in": "r²SCAN+U (U = 2.4 eV on Ni and 1.4 eV on Ti)", "starting_structure": "a calculated one from the Alexandria database"}, "ground_state": {"method": "r²SCAN+U", "program": "our DFT code", "energy_above_hull_meV_per_atom": 44, "magnetic_order": "ferromagnetic", "kind_of_order_is_decided_in_this_method": false}, "notes_on_the_results": {"notes": ["The remaining notes are on the crystal's structure and ground state.", "The magnetic order is undecided, since the lowest states are too close to rank with confidence."]}, "run_times": {"this_property": ["Our DFT code, r²SCAN+U single point with density of states (56 atoms, 48 k-points, 288-point k-mesh for the density of states, spin-polarised): 8.3 min on 16 vCPUs (Intel Xeon)."]}}